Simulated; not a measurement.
{"formula": "Sr2AuIn5", "space_group": "Cmcm", "property": "orbital make-up of the electronic states", "method": {"name": "r²SCAN, with Löwdin's projections of the states", "program": "our DFT code", "known_error": "In our tests on 61 crystals, our DFT code and VASP agreed within 0.05 eV on a centre and 1 point on a share nine times in ten, but another choice of orbitals often changes a share by 10 to 60% of itself, and typically moves a centre by 0.1 eV, or by 0.3 for an early metal's d and 0.7 for a metal's p."}, "notes": ["Our DFT code projects the states on free atoms' orbitals, made orthogonal by Löwdin's method, and our own script averages over energy, so counts and shares are approximate.", "A shell's centre is the mean energy of the middle 80% of its filled states, over all its element's atoms, and its marks are the means around their 10% and 90% points. Its count includes its share of the bonds, so a formally empty shell has one too.", "Energies are from the Fermi level, and states are counted down to −12 eV, or −17 for In 5s and In 5p. A shell may have gaps between its marks, so its centre is a mean and needn't be a level. Weight in a distant band can pull a mark far out, and the centre too.", "Densities of states are of both spins, and are converged to about 5%, except beside narrow peaks and in dips. Those at the Fermi level are averaged over about 0.1 eV, so beside a steep edge they take in its tail.", "The rest of the states lies in shells that aren't named, such as most elements' outer s, or in no orbital, as between the atoms. Most metals' empty p shells aren't projected on, so their neighbours' counts and shares take in part of that weight.", "The empty d shell of Sr is projected on for the shares, and not for the counts.", "The d shell of Sr is wide enough to take in part of the neighbours' states, so its weight at the Fermi level can be too high.", "These states are calculated without spin–orbit coupling, which would split Au 5d and In 5p."], "structure": {"cell": {"a": 4.78, "b": 18.418, "c": 10.229}, "sites": [["Sr", "4a", 0, 0, 0], ["Sr", "4c", 0, 0.1931, 0.25], ["Au", "4c", 0, 0.5561, 0.25], ["In", "4c", 0, 0.4094, 0.25], ["In", "8f", 0, 0.192, 0.6049], ["In", "8f", 0, 0.357, 0.5321]], "relaxed_in": "r²SCAN", "starting_structure": "a calculated one from the Alexandria database"}, "values": {"filled_shells": {"Au 5d": {"electrons_per_atom": 9.7, "centre_eV": -4.61, "lower_mark_eV": -5.3, "upper_mark_eV": -4.0}, "In 5s": {"electrons_per_atom": 1.2, "centre_eV": -5.58, "lower_mark_eV": -8.4, "upper_mark_eV": -1.7}, "In 5p": {"electrons_per_atom": 2.3, "centre_eV": -2.82, "lower_mark_eV": -6.8, "upper_mark_eV": -0.6}}, "states_at_the_fermi_level_per_eV_per_atom": 0.37, "mean_states_per_eV_per_atom_in_ranges_from_the_fermi_level": {"−1.5 to 0 eV": 0.42, "−0.3 to 0 eV": 0.38, "0 to 0.3 eV": 0.35, "0 to 1.5 eV": 0.41}, "shares_at_the_fermi_level_percent": {"In 5p": 50, "Sr 4d": 27, "In 5s": 10, "Au 5d": 2, "the rest": 13}, "states_at_the_fermi_level_per_eV_per_atom_of_its_element": {"Sr 4d": 0.39, "Au 5d": 0.046, "In 5s": 0.056, "In 5p": 0.29}}, "ground_state": {"method": "r²SCAN", "program": "our DFT code", "energy_above_hull_meV_per_atom": 57, "magnetic_order": "none"}, "notes_on_the_results": {"notes": ["Within 1.5 eV of the Fermi level the density of states, per eV and atom and averaged over about 0.1 eV, is highest (0.55) at the upper end of that range. Within 1.5 eV of the Fermi level it is lowest (0.29) at +0.50 eV."]}, "run_times": {"this_property": ["Our DFT code, r²SCAN single point with density of states, 2 runs (16 atoms, 256 k-points, 1,372-point k-mesh for the density of states): 2.0 to 2.5 min each on 16 vCPUs (Intel Xeon).", "Of these, the runs added for the analysis of the shells (methods run: r²SCAN) used 32 vCPU-minutes.", "Of these, the runs added for the analysis of the Fermi level (methods run: r²SCAN) used 40 vCPU-minutes.", "A calculation may also rest on runs that weren't added for it."]}}